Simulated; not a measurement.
{"formula": "MgSe", "space_group": "P6_3mc", "property": "barrier to an ion's migration", "of": {"ion": "Mg", "charge": 2, "mechanism": "vacancy", "path": "the easiest"}, "method": {"name": "r²SCAN+rVV10 in a supercell, on paths from nudged elastic bands in the learned potential PET-MAD", "program": "The DFT code, with UPET 0.3.1 and ASE 3.30 for the paths", "known_error": "For doubly charged ions in crystals without moments we have compared only four barriers with measurements, which plain r²SCAN missed by 0.1 to 0.3 eV, three of them too low."}, "notes": ["The barrier is the least energy, above the lowest form of one isolated vacancy, at which the hops that were found join into an endless path. The energy to make the vacancy, its binding to other defects, and zero-point motion are left out.", "The supercell has 48 atoms and repeats every 10.8 Å, with the crystal's lattice held. The vacancy is made by removing Mg²⁺, against a uniform background charge, so no polaron goes with it.", "The potential's own values and the size corrections come from structures that the learned potential PET-MAD relaxed and DFT didn't. The potential was trained on r²SCAN, and has no notion of charge.", "Each energy has its own size correction, for the strain between the defect and its periodic copies, which the potential finds in a cell of 192 atoms. By a sum over point charges, the charge's interaction with its copies makes the barrier too high by about 0.6 eV divided by the static permittivity, which wasn't calculated.", "The search follows a limited number of forms and hops, and can miss a lower path.", "Fixed settings of the search for hops, unless a run says otherwise: BFGS relaxes the defect's forms to 0.015 eV/Å or for 150 steps, whichever comes first. A band starts with 5 to 9 images between its ends, and has springs of 1 eV/Å² and the improved tangent. FIRE moves it to 0.3 eV/Å or for 25 steps, and then, with its top image climbing and looser limits for the others, to 0.04 eV/Å or for 80 steps. A band that passes a resting place is split there. A top image that hasn't settled is then moved on its own, by BFGS. A hop is given up if its ends relax to other places, if over 0.12 eV/Å is left on its top image, or if an atom jumps over 2.2 Å between images. In a larger cell BFGS relaxes each form and saddle to 0.01 eV/Å or for 110 steps, with a saddle kept from moving along its band. Any band still running 120 minutes into the search is stopped, and so is any relaxation at 180 minutes.", "Fixed settings of DFT's correction of a hop: it takes up to 10 quasi-Newton steps, which start from the potential's force constants and move no atom over 0.2 Å. They end once the next is predicted to change the energy by under 0.02 eV, or 0.06 after the last that is allowed, and that change is added. A saddle whose first forces reach 0.15 eV/Å (rms) is also tested by a step off it.", "The remaining notes are on the crystal's structure and ground state.", "A real form can lie above another if it is made at high pressure or temperature. DFT can also misrank two forms, as r²SCAN puts rutile above anatase, and hcp Co above bcc.", "The gap in r²SCAN+rVV10 is typically 20 to 30% too narrow, by our tests."], "values": {"barrier_eV": 0.76, "path_crosses_the_crystal": "in the ab plane", "hops_calculated_in_DFT": [{"between": "two Mg sites", "length_Å": 4.21, "direction": "along a", "saddle_above_the_lowest_form_eV": 0.76}], "neighbours_of_the_moving_ion": {"at_the_limiting_saddle": "3 Se at 2.43 to 2.63 Å, 2 more Se at 3.24 to 3.38 Å and 3 Mg at 3.41 to 3.93 Å", "nearest_other_atom_there": "Se at 3.88 Å", "nearest_Se_there_had_they_not_moved": "2.19 to 2.74 Å", "nearest_Se_when_it_is_on_its_lattice_site": "4 at 2.57 Å"}, "size_correction_in_the_barrier_eV": 0.01, "by_the_learned_potential_alone": {"barrier_eV": 0.69, "energies_along_the_limiting_hop_without_size_correction_eV": [0.0, 0.14, 0.52, 0.68, 0.66, 0.64, 0.67, 0.68, 0.53, 0.14, 0.0], "limiting_hop_bows_by_Å": 0.9}}, "structure": {"cell": {"a": 4.208, "c": 6.791}, "sites": [["Mg", "2b", "1/3", "2/3", 0], ["Se", "2b", "1/3", "2/3", 0.3787]], "relaxed_in": "r²SCAN+rVV10", "starting_structure": "a calculated one from the Materials Project"}, "ground_state": {"method": "r²SCAN+rVV10", "program": "dft", "energy_above_hull_meV_per_atom": 19, "magnetic_order": "none"}, "notes_on_the_results": {"notes": ["In the potential, and before any correction for the cell's size, the limiting hop has a resting place on the way, 0.04 eV below the saddle.", "On the potential's vacancy and saddle, r²SCAN+rVV10 found forces of 0.11 eV/Å (rms). Relaxing them in r²SCAN+rVV10 moved atoms by up to 0.14 Å. That took 1 step for the vacancy and 1 step for the saddle.", "Joining hops into one network in all three directions takes 1.04 eV, by a calculation that rests partly on structures which only the potential relaxed.", "In the supercell the potential has 0.68 eV for the saddle that limits its own easiest path, and on the same structures, with no atom moved, a second potential, PET-OMat, has 0.62 eV.", "The remaining notes are on the crystal's structure and ground state.", "The crystal lies 19 meV per atom above another structure of this formula, a measured one (COD 9008673) in space group Fm-3m."]}, "run_times": {"this_property": ["The learned potential PET-MAD, relaxations and nudged elastic bands for a vacancy's hops (47 atoms, at least 3 paths, minima and saddles relaxed again with 191 atoms): 81 s on 16 vCPUs (Intel Xeon).", "The learned potential PET-MAD, finite-difference Hessian to precondition DFT's steps, 2 runs (47 atoms): 30 s each on 4 vCPUs (AMD EPYC).", "r²SCAN+rVV10 single point, 4 runs (47 atoms, 1 k-point, charged cell): 66 to 74 s each on 4 vCPUs (AMD EPYC), summing to 4.7 min.", "Together these used 44 vCPU-minutes."]}}